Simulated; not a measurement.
{"formula": "LaYbSe3", "space_group": "Cmcm", "property": "surface energy and work function", "of": {"face": "(0 0 1)", "terminations": ["Se, with Yb at 0.64 Å beneath it as cut", "LaSe, with Se at 1.87 Å beneath it as cut"]}, "method": {"name": "r²SCAN+rVV10 on a slab", "program": "dft", "known_error": "In our r²SCAN tests on four faces of Fe and Ni, work functions were 0.25 to 1.0 eV too low, and Fe's mean surface energy matched measurement; other magnets' are untested."}, "notes": ["The slab was started in the crystal's magnetic order, and no other was tried at the face.", "Its f electrons can settle in other orbitals than the crystal's, which isn't checked directly. In our tests that moved a metal's surface energy by about 0.1 J/m², and made an oxide's far too high.", "The surface stress is rough: in our test on one face of a metal, it went from 0.8 to 1.9 N/m with the mesh and the thickness.", "The moments are sizes, for each element's outermost atoms, however deep those lie. Each is within a sphere whose radius is about 0.4 of its atom's shortest bond, so a change in that bond at the face changes the value by that alone.", "The cut breaks 11.3 La–Se (3.11 to 3.42 Å) and 3.8 Yb–Se (2.73 Å) bonds per nm², for the two new faces together.", "The slab's two sides differ, so its energy and stress are their means, and any pair of numbers is in the order of the terminations.", "The slab is bare and stoichiometric. A learned potential (PET-OMat) chose its cut and starting positions, from which r²SCAN+rVV10 relaxed it, with its middle held. A reconstruction may have been missed, and no other thickness was tried.", "The values leave out spin–orbit coupling.", "The remaining notes are on the crystal's structure and ground state.", "r²SCAN binds trivalent Yb too weakly, by about 0.6 eV for each Yb atom beyond its usual error, and divalent YbCl₂ by 0.4, in our tests against measurement. It also puts Yb's filled 4f levels too high, which narrows the gap of a compound of divalent Yb or closes it.", "r²SCAN+rVV10 can give a metal moments that are too large, or that the real one lacks, and can choose the wrong order."], "caution": "The crystal's structure or ground state is in some doubt; see the notes after the results.", "values": {"mean_surface_energy_J_per_m2": 0.87, "work_function_eV": [5.59, 4.47], "mean_tensile_surface_stress_averaged_over_directions_N_per_m": -0.5, "outer_atoms_move_out_from_slab_middle_A": [{"Se": -0.17}, {"La": -0.52, "Se": 0.2}], "moment_within_spheres_of_topmost_atoms_μB": [{"Yb": 0.6}, {"Yb": 0.55}], "their_moment_within_spheres_in_the_crystal_μB": [{"Yb": 0.65}, {"Yb": 0.65}]}, "structure": {"cell": {"a": 4.095, "b": 13.018, "c": 10.036}, "sites": [["La", "4c", 0, 0.2524, 0.25], ["Yb", "4a", 0, 0, 0], ["Se", "4c", 0, 0.9178, 0.25], ["Se", "8f", 0, 0.3562, 0.5634]], "relaxed_in": "r²SCAN+rVV10", "starting_structure": "a measured one from the Crystallography Open Database", "slab": {"atoms": 40, "thickness_A": 20.1, "surface_cell": {"a": 6.82, "b": 8.19, "gamma": 72.5}}}, "ground_state": {"method": "r²SCAN+rVV10", "program": "dft", "energy_above_hull_meV_per_atom": 34, "magnetic_order": "antiferromagnetic"}, "notes_on_the_results": {"notes": ["The remaining notes are on the crystal's structure and ground state.", "Learned potentials relaxed some other structures of this formula and put them higher, and DFT didn't calculate them, so one may still be lower.", "With an open 4f shell on Yb, the crystal may really have a gap: in our tests r²SCAN left none in NaYbS₂, to which HSE06 gave 2.2 eV.", "Spin–orbit coupling takes the ground state's density of states at the Fermi level from 0.30 to 0.41 per eV per atom."]}, "run_times": {"this_property": ["The learned potential PET-OMat, first guess at the structure, which DFT may not use (20 atoms): 9 s on 4 vCPUs (AMD EPYC).", "The learned potential PET-OMat, screening and relaxations of candidate slabs, 3 runs (at most 96 atoms): from 55 s (1 face) to 3.0 min (12 faces) on 16 vCPUs, summing to 5.2 min.", "r²SCAN+rVV10 relaxation in a fixed cell, 5 runs (spin-polarised, cell with vacuum): from 3.7 min (40 atoms, 30 k-points, 6 steps) to 20 min (40 atoms, 30 k-points, 19 steps) on 16 vCPUs (AMD EPYC), summing to 61 min.", "r²SCAN+rVV10 single point, 7 runs (spin-polarised): from 93 s (20 atoms, 392 k-points) to 6.6 min (40 atoms, 56 k-points, cell with vacuum) on 16 vCPUs (AMD EPYC), summing to 27 min.", "Together these used 25 vCPU-hours.", "These runs were for 4 cuts of its faces together."]}}